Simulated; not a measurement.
{"formula": "Ru3Ga2Al", "space_group": "Cmmm", "property": "Bader charges", "method": {"name": "r²SCAN, with Bader's analysis of the density", "program": "our DFT code", "known_error": "In our tests on over 100 crystals, our DFT code's and VASP's mean charges of an element differed by 0.01 e in the median, and by about 0.3 e at most, in perchlorates, where our DFT code's match a calculation with all the electrons."}, "notes": ["Sites are numbered by element in the order of the structure's list, and are given only where an element's atoms differ by 0.05 e or more.", "A Bader charge is not an oxidation state: in a salt it's usually smaller, and in an alloy it also counts how the atoms share the space.", "Our own script averages the atoms' charges, and gives any maximum of the density on a bond between two like atoms of a non-metal or metalloid to those atoms.", "Electrons between the atoms, as in an electride, count as an atom's unless the density has a maximum there."], "values": {"mean_charges_e": {"Ru": -1.04, "Ga": 0.52, "Al": 2.07}, "charges_of_unlike_sites_e": {"Ru1": -1.29, "Ru2": -0.91}, "mean_basin_volumes_Å3": {"Ru": 17.9, "Ga": 10.8, "Al": 5.0}}, "structure": {"cell": {"a": 4.23, "b": 12.703, "c": 2.992}, "sites": [["Ru", "2a", 0, 0, 0], ["Ru", "4i", 0, 0.3321, 0], ["Ga", "4j", 0, 0.1646, 0.5], ["Al", "2c", 0.5, 0, 0.5]], "relaxed_in": "r²SCAN", "starting_structure": "a calculated one from the Alexandria database"}, "ground_state": {"method": "r²SCAN", "program": "our DFT code", "energy_above_hull_meV_per_atom": 0, "magnetic_order": "none"}, "run_times": {"this_property": ["Our DFT code, r²SCAN single point with Bader charges (6 atoms, 1,080 k-points): 22 s on 4 vCPUs (AMD EPYC)."]}}